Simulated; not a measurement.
{"formula": "La3Cu3Ga2", "space_group": "Cmcm", "property": "Bader charges", "method": {"name": "r²SCAN, with Bader's analysis of the density", "program": "our DFT code", "known_error": "In our tests on over 100 crystals, our DFT code's and VASP's mean charges of an element differed by 0.01 e in the median, and by about 0.3 e at most, in perchlorates, where our DFT code's match a calculation with all the electrons."}, "notes": ["Sites are numbered by element in the order of the structure's list, and are given only where an element's atoms differ by 0.05 e or more.", "A Bader charge is not an oxidation state: in a salt it's usually smaller, and in an alloy it also counts how the atoms share the space.", "Our own script averages the atoms' charges, and gives any maximum of the density on a bond between two like atoms of a non-metal or metalloid to those atoms.", "Electrons between the atoms, as in an electride, count as an atom's unless the density has a maximum there."], "values": {"mean_charges_e": {"La": 1.28, "Cu": -0.81, "Ga": -0.7}, "charges_of_unlike_sites_e": {"La1": 1.21, "La2": 1.31, "Cu1": -1.05, "Cu2": -0.69}, "mean_basin_volumes_Å3": {"La": 24.6, "Cu": 20.8, "Ga": 21.5}}, "structure": {"cell": {"a": 4.496, "b": 10.74, "c": 14.85}, "sites": [["La", "4c", 0, 0.0905, 0.25], ["La", "8f", 0, 0.3944, 0.0987], ["Cu", "4c", 0, 0.7964, 0.25], ["Cu", "8f", 0, 0.1107, 0.0411], ["Ga", "8f", 0, 0.3064, 0.6008]], "relaxed_in": "r²SCAN", "starting_structure": "a calculated one from the Alexandria database"}, "ground_state": {"method": "r²SCAN", "program": "our DFT code", "energy_above_hull_meV_per_atom": 46, "magnetic_order": "none"}, "run_times": {"this_property": ["Our DFT code, r²SCAN single point with Bader charges (16 atoms, 288 k-points): 30 s on 16 vCPUs (Intel Xeon)."]}}